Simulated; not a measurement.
{"formula": "SrSeO3", "space_group": "Pnma", "property": "Seebeck coefficient against doping and temperature", "of": {"carriers": "holes"}, "method": {"name": "Boltzmann equation at a constant relaxation time, on HSE06's bands with spin–orbit coupling, as our own script fitted them to its levels and r²SCAN's", "program": "The DFT code and BoltzTraP2 26.3.1", "known_error": "In our only tests with gaps over 1 eV in r²SCAN, on three oxides and TiCoSb, whose gaps reach 2.2 eV, it fell short of all 14 measured coefficients, typically by a third. Our checks add no k-points between the lines that a note describes, so a value can occasionally be off by several times what they show, above all where many bands cross near an edge, as in a supercell."}, "notes": ["Each mass is that of one parabolic band with as many holes and the same conductivity or Seebeck coefficient.", "While one sign of carrier conducts, the coefficient depends on how the relaxation time changes with energy, and not on its length. The second set of values has scattering in proportion to the density of states, which in doped crystals missed measurements by more, nearly always falling short, and sometimes had the wrong sign.", "Doping only moves the Fermi level in the static crystal's bands, which is crude at 10²¹ per cm³. Phonon drag and polarons are left out, and whether the crystal can be so doped or so heated isn't calculated.", "The remaining notes are on the crystal's structure and ground state.", "The gap in r²SCAN is typically 20 to 30% too narrow, by our tests."], "caution": "Some of these results are doubtful; see the notes after them.", "values": {"net_doping_per_cm3": [1e+18, 1e+19, 1e+20, 1e+21], "seebeck_coefficient_microvolt_per_K": {"300 K": [720, 522, 324, 132], "600 K": [782, 584, 386, 189], "900 K": [813, 615, 416, 218]}, "seebeck_coefficient_with_scattering_by_density_of_states_microvolt_per_K": {"300 K": [700, 502, 305, 116], "600 K": [764, 566, 368, 172], "900 K": [799, 601, 402, 205]}, "seebeck_coefficient_by_axis_microvolt_per_K": {"a": {"300 K": [null, null, null, null], "600 K": [null, null, null, null], "900 K": [null, null, null, null]}, "b": {"300 K": [713, 515, 317, 121], "600 K": [762, 563, 364, 164], "900 K": [785, 587, 388, 187]}, "c": {"300 K": [723, 524, 326, 135], "600 K": [788, 589, 391, 195], "900 K": [819, 621, 422, 224]}}, "conductivity_over_relaxation_time_1e18_per_ohm_m_s": {"300 K": [0.012, 0.12, 1.2, 11], "600 K": [0.011, 0.11, 1.1, 10], "900 K": [0.0094, 0.094, 0.94, 9.0]}, "conductivity_over_relaxation_time_by_axis_1e18_per_ohm_m_s": {"a": {"300 K": [null, null, null, null], "600 K": [null, null, null, null], "900 K": [null, null, null, null]}, "b": {"300 K": [0.0082, 0.082, 0.81, 7.6], "600 K": [0.0066, 0.066, 0.66, 6.1], "900 K": [0.0053, 0.053, 0.52, 4.8]}, "c": {"300 K": [0.027, 0.27, 2.7, 26], "600 K": [0.025, 0.25, 2.5, 24], "900 K": [0.023, 0.23, 2.3, 22]}}, "fermi_level_below_the_valence_band_top_eV": {"300 K": [-0.16, -0.1, -0.04, 0.04], "600 K": [-0.36, -0.24, -0.12, 0.01], "900 K": [-0.58, -0.41, -0.23, -0.03]}, "conductivity_mass_in_electron_masses": {"300 K": [2.4, 2.4, 2.4, 2.5], "600 K": [2.7, 2.7, 2.7, 2.8], "900 K": [3.0, 3.0, 3.0, 3.1]}, "seebeck_mass_in_electron_masses": {"300 K": [5.8, 5.8, 5.7, 5.1], "600 K": [4.7, 4.7, 4.6, 4.4], "900 K": [4.0, 4.0, 3.9, 3.7]}, "highest_power_factor_over_relaxation_time_1e10_W_per_m_K2_s": {"300 K": 20, "600 K": 36, "900 K": 43}, "doping_at_that_power_factor_per_cm3": {"300 K": 6e+20, "600 K": 1e+21, "900 K": 1e+21}, "seebeck_coefficient_at_that_power_factor_microvolt_per_K": {"300 K": 169, "600 K": 189, "900 K": 218}, "gap_of_these_bands_eV": 5.31}, "structure": {"cell": {"a": 12.519, "b": 5.475, "c": 4.467}, "sites": [["Sr", "4c", 0.1498, 0.25, 0.0279], ["Se", "4c", 0.421, 0.25, 0.9983], ["O", "4c", 0.4452, 0.25, 0.6241], ["O", "8d", 0.1647, 0.5103, 0.5331]], "relaxed_in": "r²SCAN", "starting_structure": "a calculated one from the Materials Project"}, "ground_state": {"method": "r²SCAN", "program": "dft", "energy_above_hull_meV_per_atom": 0, "magnetic_order": "none"}, "notes_on_the_results": {"notes": ["The bands are r²SCAN's, corrected by a fit to HSE06's own levels at 38 k-points. Near the edges the fit misses a point that is left out of it by about 1 meV, on average.", "The bands have a gap of 5.31 eV, against a gap of 4.40 eV in r²SCAN with spin–orbit coupling.", "The sums count the calculated bands' states within 1.2 eV of the band edges, with BoltzTraP2's limit on the Fermi function's argument (fd._FD_XMAX) set to 60. For the second set, our script finds the mean squared velocity at each energy in bins of 0.005 meV, on up to eight randomly shifted k-meshes.", "BoltzTraP2 interpolated the bands from 630 k-points that symmetry leaves distinct, and misses further points near the edges by about 1 meV. The crystal's lattice planes lie up to 12.5 Å apart, so each k-point near a band edge was put on a line of 16 across the zone, at right angles to those planes. As a check, the sums were repeated with lines of half as many, and with a Fourier series that is smoother from one line to the next, each time with other random shifts. That changes the given tables of Seebeck coefficients and conductivities by 5% or less, with a coefficient's size taken as at least 86 μV/K and at most 500. The values along an axis are null wherever it conducts under 2% as well as the best, since the fit's errors of a few meV can exceed the bands' own dispersion along it.", "The values without an axis are for grains of all orientations side by side. It can conduct under 5% as well along a as it does at best, so the coefficient there is of little use.", "The highest power factor is sought among the dopings of 10¹⁷ to 10²¹ per cm³ that give the coefficient the carriers' own sign, and leave the Fermi level within 0.5 eV of the gap. At 600 and 900 K it is still rising at one of those limits."]}, "run_times": {"this_property": ["r²SCAN+SOC single point with band energies, 6 runs (20 atoms, 40 k-points): from 14 s (bands at 4 k-points) to 46 s (bands at 54 k-points) on 16 vCPUs (AMD EPYC), summing to 3.0 min.", "Gaussian-process model of a hybrid's correction to the bands, 3 runs: 1 to 2 s each on 4 vCPUs (AMD EPYC), summing to 5 s.", "HSE06+SOC single point with band energies, 4 runs (20 atoms, 18 k-points, light settings): from 56 s (bands at 6 k-points) to 77 s (bands at 9 k-points) on 32 vCPUs (AMD EPYC), summing to 4.7 min.", "r²SCAN+SOC single point with band energies, 6 runs (20 atoms, 40 k-points): from 46 s to 2.5 min (both of those: bands at 83 k-points) on 16 vCPUs (Intel Xeon), summing to 9.5 min.", "BoltzTraP2, band interpolation and Boltzmann transport, 3 runs (20 atoms, 16 bands): from 24 s (342 irreducible k-points) to 38 s (630 irreducible k-points) on 4 vCPUs (Intel Xeon), summing to 96 s.", "Together these used 5.9 vCPU-hours."]}}